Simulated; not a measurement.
{"formula": "Cs2VO(P2O7)", "space_group": "Pnma", "property": "phonon spectrum", "method": {"name": "harmonic phonons by finite displacements in r²SCAN+U", "program": "The DFT code for the forces and phonopy 4.13 for the interpolation, with our own scripts for the force constants and sums", "known_error": "In our tests of r²SCAN on magnetic insulators, mostly with a U, the highest optical frequency at Γ, without any longitudinal shift, was typically 1% from the measured one and at worst 35% (17 crystals), and the entropy, which lacks the spins' part, up to 22% too low (4)."}, "notes": ["The force constants are from frozen waves at 8 distinct wavevectors, on a superlattice that is at least 14 Å across.", "The LO–TO splitting is from Born charges and ε∞ found by perturbation theory with PBEsol+U, on the crystal as relaxed in PBEsol+U, with a U of 2.4 eV on V, so the longitudinal modes and the highest frequency are less sure than the rest.", "The optical frequencies at Γ are without the shift of the longitudinal modes.", "The sums over the modes are given whether or not the crystal survives to each temperature, and leave out anharmonicity, thermal expansion and the spins' part.", "An instability between the calculated wavevectors could be missed, as could a weak one to a uniform strain.", "The Debye temperature is that of a Debye spectrum with the same mean frequency, and can lie far from the usual one, which rests on the sound waves.", "The dispersion's lines are in the reciprocal axes of the conventional cell, and run from Γ up to the wave that doubles the primitive cell. A point with * is interpolated, which is least sure for the lowest branches, and can make a real mode imaginary. At ζ = 0 the longitudinal modes have their shift for that direction. Only the lowest and the highest modes are listed, and … stands for the rest.", "Wavevectors q are in the reciprocal axes of the conventional cell.", "The remaining notes are on the crystal's structure and ground state.", "r²SCAN+U can choose the wrong magnetic order, or give one to a crystal that really has none.", "A U can give moments to a compound with one d electron that really has none, as it does the metal SrVO₃, and VO₂, whose ions really pair."], "caution": "Some of these results are doubtful; see the notes after them.", "values": {"has_imaginary_modes": null, "highest_frequency_cm-1": 1257, "optical_frequencies_at_gamma_cm-1": [11, 28, 29, 33, 35, 41, 44, 44, 46, 47, 47, 48, 53, 55, 55, 56, 58, 58, 58, 59, 59, 62, 63, 63, 64, 65, 66, 66, 75, 78, 78, 80, 81, 81, 89, 93, 97, 98, 101, 110, 112, 127, 130, 130, 132, 146, 147, 160, 161, 187, 190, 193, 194, 202, 210, 211, 213, 221, 228, 244, 246, 249, 249, 259, 259, 284, 284, 287, 289, 290, 291, 296, 298, 323, 326, 338, 338, 346, 347, 358, 361, 380, 381, 386, 389, 391, 393, 402, 402, 424, 425, 427, 428, 481, 481, 487, 488, 513, 516, 532, 533, 534, 534, 537, 537, 562, 564, 575, 576, 577, 580, 582, 583, 607, 609, 615, 615, 726, 726, 736, 737, 879, 879, 888, 889, 1002, 1003, 1003, 1003, 1004, 1004, 1009, 1017, 1026, 1028, 1031, 1031, 1041, 1041, 1043, 1047, 1076, 1076, 1162, 1164, 1192, 1195, 1195, 1196, 1209, 1229, 1239, 1255], "highest_longitudinal_frequency_at_gamma_cm-1": 1256, "frequencies_at_zone_boundary_cm-1": {"q = (0, 0, 1/2)": [15, 15, 29, 29, 32, 32, 39, 39, 44, 44, 47, 47, 48, 48, 50, 50, 54, 54, 56, 56, 60, 60, 61, 61, 62, 62, 66, 66, 78, 78, 82, 82, 83, 83, 88, 88, 89, 89, 91, 91, 119, 119, 120, 120, 121, 121, 125, 125, 162, 162, 163, 163, 164, 164, 165, 165, 204, 204, 207, 207, 232, 232, 237, 237, 252, 252, 253, 253, 285, 285, 286, 286, 306, 306, 308, 308, 326, 326, 326, 326, 357, 357, 363, 363, 388, 388, 391, 391, 391, 391, 398, 398, 427, 427, 435, 435, 484, 484, 484, 484, 526, 526, 528, 528, 534, 534, 535, 535, 568, 568, 573, 573, 580, 580, 580, 580, 612, 612, 612, 612, 731, 731, 736, 736, 883, 883, 884, 884, 1002, 1002, 1004, 1004, 1005, 1005, 1017, 1017, 1035, 1035, 1035, 1035, 1042, 1042, 1054, 1054, 1117, 1117, 1143, 1143, 1194, 1194, 1196, 1196, 1220, 1220, 1248, 1248], "q = (1/2, 0, 0)": [18, 18, 25, 25, 31, 31, 38, 38, 38, 38, 43, 43, 46, 46, 46, 46, 53, 53, 55, 55, 56, 56, 59, 59, 63, 63, 63, 63, 66, 66, 69, 69, 78, 78, 80, 80, 91, 91, 98, 98, 109, 109, 111, 111, 130, 130, 130, 130, 147, 147, 160, 160, 188, 188, 194, 194, 206, 206, 211, 211, 225, 225, 245, 245, 249, 249, 259, 259, 284, 284, 288, 288, 291, 291, 297, 297, 324, 324, 338, 338, 346, 346, 362, 362, 380, 380, 387, 387, 394, 394, 402, 402, 425, 425, 427, 427, 481, 481, 487, 487, 515, 515, 533, 533, 534, 534, 537, 537, 563, 563, 576, 576, 580, 580, 582, 582, 609, 609, 615, 615, 726, 726, 737, 737, 879, 879, 889, 889, 1003, 1003, 1003, 1003, 1006, 1006, 1019, 1019, 1027, 1027, 1031, 1031, 1041, 1041, 1048, 1048, 1076, 1076, 1163, 1163, 1193, 1193, 1196, 1196, 1234, 1234, 1257, 1257], "q = (1/2, 0, 1/2)": [25, 25, 29, 29, 33, 33, 33, 33, 41, 41, 46, 46, 46, 46, 52, 52, 56, 56, 57, 57, 59, 59, 62, 62, 65, 65, 65, 65, 79, 79, 81, 81, 84, 84, 87, 87, 88, 88, 90, 90, 119, 119, 120, 120, 121, 121, 125, 125, 162, 162, 163, 163, 164, 164, 165, 165, 206, 206, 206, 206, 233, 233, 236, 236, 252, 252, 252, 252, 285, 285, 286, 286, 306, 306, 307, 307, 326, 326, 326, 326, 360, 360, 361, 361, 391, 391, 391, 391, 391, 391, 392, 392, 430, 430, 430, 430, 484, 484, 484, 484, 526, 526, 528, 528, 534, 534, 535, 535, 570, 570, 572, 572, 580, 580, 580, 580, 612, 612, 612, 612, 733, 733, 733, 733, 883, 883, 884, 884, 1002, 1002, 1005, 1005, 1005, 1005, 1017, 1017, 1035, 1035, 1035, 1035, 1047, 1047, 1048, 1048, 1124, 1124, 1126, 1126, 1194, 1194, 1196, 1196, 1233, 1233, 1244, 1244], "q = (1/2, 1/2, 0)": [29, 29, 29, 29, 38, 38, 38, 38, 41, 41, 41, 41, 47, 47, 47, 47, 54, 54, 54, 54, 62, 62, 62, 62, 65, 65, 65, 65, 71, 71, 71, 71, 83, 83, 83, 83, 91, 91, 91, 91, 121, 121, 121, 121, 131, 131, 131, 131, 161, 161, 161, 161, 198, 198, 198, 198, 199, 199, 199, 199, 236, 236, 236, 236, 248, 248, 248, 248, 289, 289, 289, 289, 300, 300, 300, 300, 319, 319, 319, 319, 358, 358, 358, 358, 369, 369, 369, 369, 399, 399, 399, 399, 424, 424, 424, 424, 505, 505, 505, 505, 525, 525, 525, 525, 548, 548, 548, 548, 563, 563, 563, 563, 588, 588, 588, 588, 616, 616, 616, 616, 724, 724, 724, 724, 903, 903, 903, 903, 1005, 1005, 1005, 1005, 1010, 1010, 1010, 1010, 1022, 1022, 1022, 1022, 1057, 1057, 1057, 1057, 1118, 1118, 1118, 1118, 1208, 1208, 1208, 1208, 1220, 1220, 1220, 1220], "q = (0, 1/2, 0)": [29, 29, 31, 31, 36, 36, 37, 37, 43, 43, 43, 43, 47, 47, 48, 48, 54, 54, 55, 55, 57, 57, 59, 59, 66, 66, 69, 69, 70, 70, 72, 72, 83, 83, 83, 83, 90, 90, 91, 91, 120, 120, 121, 121, 130, 130, 131, 131, 161, 161, 162, 162, 196, 196, 199, 199, 199, 199, 200, 200, 233, 233, 238, 238, 248, 248, 248, 248, 288, 288, 289, 289, 299, 299, 301, 301, 319, 319, 319, 319, 358, 358, 358, 358, 368, 368, 369, 369, 399, 399, 399, 399, 422, 422, 426, 426, 504, 504, 506, 506, 525, 525, 525, 525, 548, 548, 548, 548, 563, 563, 564, 564, 584, 584, 593, 593, 615, 615, 617, 617, 724, 724, 724, 724, 898, 898, 909, 909, 1002, 1002, 1008, 1008, 1010, 1010, 1010, 1010, 1021, 1021, 1024, 1024, 1056, 1056, 1058, 1058, 1116, 1116, 1123, 1123, 1200, 1200, 1213, 1213, 1217, 1217, 1223, 1223], "q = (1/2, 1/2, 1/2)": [32, 32, 32, 32, 40, 40, 40, 40, 42, 42, 42, 42, 50, 50, 50, 50, 55, 55, 55, 55, 61, 61, 61, 61, 66, 66, 66, 66, 77, 77, 77, 77, 80, 80, 80, 80, 86, 86, 86, 86, 109, 109, 109, 109, 139, 139, 139, 139, 161, 161, 161, 161, 186, 186, 186, 186, 213, 213, 213, 213, 234, 234, 234, 234, 247, 247, 247, 247, 282, 282, 282, 282, 310, 310, 310, 310, 331, 331, 331, 331, 345, 345, 345, 345, 372, 372, 372, 372, 398, 398, 398, 398, 421, 421, 421, 421, 501, 501, 501, 501, 528, 528, 528, 528, 551, 551, 551, 551, 560, 560, 560, 560, 584, 584, 584, 584, 616, 616, 616, 616, 724, 724, 724, 724, 898, 898, 898, 898, 1006, 1006, 1006, 1006, 1010, 1010, 1010, 1010, 1030, 1030, 1030, 1030, 1058, 1058, 1058, 1058, 1114, 1114, 1114, 1114, 1206, 1206, 1206, 1206, 1222, 1222, 1222, 1222], "q = (0, 1/2, 1/2)": [32, 32, 33, 33, 38, 38, 39, 39, 42, 42, 44, 44, 51, 51, 53, 53, 54, 54, 56, 56, 56, 56, 59, 59, 62, 62, 69, 69, 77, 77, 78, 78, 81, 81, 81, 81, 87, 87, 87, 87, 108, 108, 110, 110, 135, 135, 142, 142, 159, 159, 162, 162, 186, 186, 187, 187, 212, 212, 214, 214, 233, 233, 234, 234, 246, 246, 249, 249, 282, 282, 283, 283, 308, 308, 312, 312, 330, 330, 332, 332, 343, 343, 346, 346, 372, 372, 372, 372, 398, 398, 399, 399, 420, 420, 422, 422, 500, 500, 502, 502, 528, 528, 529, 529, 551, 551, 551, 551, 560, 560, 561, 561, 583, 583, 586, 586, 612, 612, 619, 619, 724, 724, 724, 724, 896, 896, 900, 900, 1003, 1003, 1008, 1008, 1009, 1009, 1011, 1011, 1027, 1027, 1032, 1032, 1058, 1058, 1058, 1058, 1112, 1112, 1119, 1119, 1204, 1204, 1205, 1205, 1222, 1222, 1223, 1223]}, "dispersion_cm-1": {"(ζ, 0, 0)": {"ζ = 0": [0, 0, 0, 11, 28, 29, 33, 35, 41, 44, 44, 46, 47, 47, 48, 53, 55, 55, 56, "…", 1195, 1195, 1197, 1229, 1239, 1255, 1255], "ζ = 1/4*": [10, 13, 18, 19, 27, 32, 35, 35, 38, 44, 45, 45, 45, 47, 47, 50, "…", 1196, 1230, 1237, 1256, 1256], "ζ = 1/2": [18, 18, 25, 25, 31, 31, 38, 38, 38, 38, 43, 43, 46, 46, 46, 46, 53, 53, 55, 55, 56, 56, 59, 59, 63, 63, 63, 63, 66, 66, 69, 69, "…", 1163, 1163, 1193, 1193, 1196, 1196, 1234, 1234, 1257, 1257]}, "(0, ζ, 0)": {"ζ = 0": [0, 0, 0, 11, 28, 29, 33, 35, 41, 44, 44, 46, 47, 47, 53, 53, 55, 55, "…", 1197, 1209, 1229, 1239, 1255], "ζ = 1/4*": [14, 18, 23, 30, 36, 40, 42, 43, 44, 44, 45, 45, 46, 48, 51, "…", 1203, 1208, 1226, 1230, 1244], "ζ = 1/2": [29, 29, 31, 31, 36, 36, 37, 37, 43, 43, 43, 43, 47, 47, 48, 48, 54, 54, 55, 55, 57, 57, 59, 59, 65, 65, 69, 69, 70, 70, "…", 1123, 1123, 1200, 1200, 1213, 1213, 1217, 1217, 1223, 1223]}, "(0, 0, ζ)": {"ζ = 0": [0, 0, 0, 11, 28, 29, 33, 35, 41, 44, 44, 46, 47, 48, 48, 53, 55, "…", 1197, 1209, 1229, 1239, 1256], "ζ = 1/4*": [9, 12, 18, 29, 32, 35, 37, 39, 39, 41, 42, 46, 47, 50, 51, "…", 1196, 1213, 1226, 1243, 1254], "ζ = 1/2": [15, 15, 29, 29, 32, 32, 39, 39, 44, 44, 47, 47, 47, 47, 50, 50, 54, 54, 56, 56, 60, 60, 61, 61, 62, 62, 66, 66, 78, 78, "…", 1143, 1143, 1194, 1194, 1196, 1196, 1220, 1220, 1248, 1248]}}, "density_of_states": {"bin_width_cm-1": 100, "percent_of_modes": [26, 10, 11, 11, 5, 11, 3, 3, 2, 0, 11, 3, 4]}, "mean_frequency_cm-1": 434, "mean_frequency_by_element_cm-1": {"Cs": 56, "V": 361, "P": 634, "O": 488}, "debye_temperature_of_the_mean_frequency_K": 833, "widest_gap_cm-1": 142, "branch_groups": [{"branches": 60, "range_cm-1": [0, 214], "kinetic_energy_percent": {"O": 46, "Cs": 40}}, {"branches": 8, "range_cm-1": [221, 261], "kinetic_energy_percent": {"O": 77, "V": 15}}, {"branches": 24, "range_cm-1": [282, 405], "kinetic_energy_percent": {"O": 74, "V": 18}}, {"branches": 4, "range_cm-1": [420, 445], "kinetic_energy_percent": {"O": 83, "V": 13}}, {"branches": 4, "range_cm-1": [481, 506], "kinetic_energy_percent": {"O": 72, "P": 27}}, {"branches": 8, "range_cm-1": [513, 551], "kinetic_energy_percent": {"O": 72, "P": 22}}, {"branches": 12, "range_cm-1": [558, 619], "kinetic_energy_percent": {"O": 67, "P": 25}}, {"branches": 4, "range_cm-1": [723, 737], "kinetic_energy_percent": {"P": 53, "O": 46}}, {"branches": 4, "range_cm-1": [879, 919], "kinetic_energy_percent": {"O": 80, "P": 20}}, {"branches": 20, "range_cm-1": [1002, 1164], "kinetic_energy_percent": {"O": 76, "P": 19}}, {"branches": 8, "range_cm-1": [1192, 1257], "kinetic_energy_percent": {"O": 57, "P": 43}}], "zero_point_energy_meV_per_atom": 80.7, "vibrational_free_energy_meV_per_atom": {"50 K": 80, "100 K": 76, "200 K": 62, "298 K": 40, "600 K": -59, "1000 K": -243}, "vibrational_entropy_J_per_K_mol_atoms": {"50 K": 4.5, "100 K": 9.8, "200 K": 17.9, "298 K": 24.3, "600 K": 38.1, "1000 K": 49.7}, "isochoric_heat_capacity_J_per_K_mol_atoms": {"50 K": 5.9, "100 K": 9.5, "200 K": 14.3, "298 K": 17.3, "600 K": 21.9, "1000 K": 23.7}, "isochoric_specific_heat_at_298_K_J_per_g_K": 0.444, "mean_on_site_force_constant_N_per_m": {"Cs": 29, "V": 589, "P": 1012, "O": 347}, "rms_displacement_along_one_axis_at_298_K_Å": null, "rms_displacement_along_one_axis_at_0_K_Å": null, "rms_displacement_by_axis_at_298_K_Å": null}, "structure": {"cell": {"a": 13.402, "b": 7.264, "c": 9.542}, "sites": [["Cs", "4c", 0.0946, 0.25, 0.1277], ["Cs", "4c", 0.3997, 0.25, 0.914], ["V", "4c", 0.2879, 0.25, 0.4805], ["P", "8d", 0.1592, 0.0468, 0.7284], ["O", "4c", 0.1636, 0.25, 0.7996], ["O", "4c", 0.3994, 0.25, 0.5396], ["O", "8d", 0.0538, 0.5127, 0.711], ["O", "8d", 0.2154, 0.0631, 0.5882], ["O", "8d", 0.2233, 0.566, 0.8292]], "relaxed_in": "r²SCAN+U (U = 1 eV on V)", "starting_structure": "a measured one from the Crystallography Open Database"}, "ground_state": {"method": "r²SCAN+U", "program": "dft", "energy_above_hull_meV_per_atom": 0, "magnetic_order": "ferromagnetic", "kind_of_order_is_decided_in_this_method": false}, "notes_on_the_results": {"notes": ["The mode of 11 cm⁻¹ at Γ is within the calculation's noise of zero, and so might be imaginary.", "The zone's boundary is listed only where a wave doubles the cell. The softest mode there has 44% of its kinetic energy on O and 40% on Cs. O moves furthest.", "A mode at Γ or on the zone's boundary is too soft, beside the calculation's noise, to be sure of its frequency or that it's real, so the displacements are unsettled and may be far off, and the sums at 50 to 200 K are less sure than the rest.", "The forces are those of its calculated ferromagnetic order at 0 K.", "The remaining notes are on the crystal's structure and ground state.", "The magnetic order is undecided, since the lowest states are too close to rank with confidence."]}, "run_times": {"this_property": ["r²SCAN+U single point, 191 runs (spin-polarised): from 51 s (52 atoms, 32 k-points) to 12 min (104 atoms, 16 k-points) on 16 vCPUs, summing to 15 h.", "PBEsol+U single point, 2 runs (52 atoms, 12 k-points, spin-polarised): 38 to 53 s each on 4 vCPUs (Intel Xeon).", "PBEsol+U single point (52 atoms, 54 k-points, spin-polarised): 42 s on 16 vCPUs (Intel Xeon).", "PBEsol+U search for the lowest filling of the orbitals (52 atoms, 4 k-points, spin-polarised, light settings): 55 s on 4 vCPUs (Intel Xeon).", "PBEsol+U relaxation (52 atoms, 12 k-points, spin-polarised, 8 steps): 67 s on 16 vCPUs (Intel Xeon).", "PBEsol+U single point with band energies, 2 runs (52 atoms, 54 k-points, spin-polarised): 64 s (bands at 4 k-points) and 85 s (bands at 48 k-points) on 16 vCPUs (Intel Xeon).", "PBEsol+U DFPT permittivity and Born charges with their ground state (52 atoms, 16 k-points, further k-points of its own for the field's response, spin-polarised): 3.0 min on 16 vCPUs (Intel Xeon).", "phonopy, phonon spectrum and thermal properties from given force constants (52 atoms): 12 s on 4 vCPUs (AMD EPYC).", "phonopy, phonon density of states from given force constants (52 atoms): 4 s on 4 vCPUs (AMD EPYC).", "phonopy, phonon dispersion from given force constants (52 atoms): 2 s on 4 vCPUs (AMD EPYC).", "Together these used 242 vCPU-hours."]}}